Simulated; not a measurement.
{"material": "an amorphous solid of 22.8% PbO, 5.8% Bi₂O₃, 13.0% Al₂O₃, 58.5% SiO₂ by moles", "nominal_atomic_percent": {"Al": 8.25, "Bi": 3.66, "O": 62.27, "Pb": 7.23, "Si": 18.59}, "how_its_cells_were_made": "The learned potential PET-MAD-S 1.6 cooled 6 melts of about 100 atoms (starting temperature 3800 to 4400 K) at 83 to 97 K/ps, with its pressure corrected to DFT's, to 45% of their starting temperature, and then to 300 K in a few ps. VASP, in r²SCAN+rVV10 without spin, then relaxed each glass's atoms and volume at 0 K. Springs kept the hot anions from pairing. So fast a quench leaves more disorder than a real glass has, and the composition may really crystallise or unmix.", "cell": "Number 1 of 6. One cell's values scatter about the glass's.", "atoms_in_the_cell": {"Al": 8, "Bi": 4, "O": 61, "Pb": 7, "Si": 18}, "structure": {"method": "A learned potential's quench, last relaxed in r²SCAN+rVV10 by our DFT code.", "cubic_cell_side_angstrom": 11.276, "positions_angstrom": {"Al": [[7.24, 6.87, 3.81], [11.08, 6.05, 6.08], [11.22, 10.49, 7.52], [9.41, 1.52, 8.43], [3.71, 8.96, 7.01], [6.58, 8.34, 8.16], [2.52, 0.59, 6.41], [8.49, 10.91, 6.43]], "Bi": [[0.6, 0.74, 10.35], [11.05, 0.6, 4.28], [5.67, 3.21, 9.86], [6.48, 2.03, 5.84]], "O": [[0.78, 10.2, 3.39], [4.84, 0.98, 4.4], [0.64, 4.89, 7.15], [3.16, 2.24, 6.85], [9.93, 3.95, 0.67], [8.67, 8.84, 0.96], [6.38, 3.55, 7.88], [10.22, 10.85, 0.15], [5.74, 6.33, 4.49], [1.98, 1.36, 0.59], [3.08, 8.89, 8.61], [7.89, 3.4, 5.04], [4.56, 3.99, 4.91], [8.11, 1.12, 7.33], [6.85, 8.16, 2.71], [10.5, 1.54, 1.69], [9.55, 10.68, 2.83], [7.32, 0.02, 5.18], [1.55, 3.0, 8.83], [3.16, 7.47, 6.26], [4.03, 1.83, 9.28], [9.91, 5.07, 5.26], [8.31, 7.79, 4.89], [5.52, 7.14, 9.08], [6.96, 9.49, 9.43], [0.41, 9.01, 8.33], [0.93, 3.41, 2.03], [2.76, 8.58, 3.97], [8.15, 5.48, 3.31], [3.38, 10.83, 2.72], [10.5, 2.63, 7.59], [10.05, 11.17, 8.66], [5.45, 8.96, 7.0], [1.75, 10.32, 10.3], [3.53, 10.49, 6.19], [3.12, 5.98, 4.11], [6.56, 7.52, 0.2], [8.0, 0.83, 1.31], [10.27, 10.71, 5.99], [9.28, 2.22, 10.02], [8.29, 9.28, 7.08], [2.65, 6.33, 1.16], [3.14, 3.77, 0.62], [6.3, 10.1, 0.95], [1.73, 1.12, 4.92], [7.5, 6.98, 7.36], [9.88, 3.45, 3.28], [6.26, 1.01, 10.65], [10.68, 4.41, 9.49], [1.32, 0.24, 7.59], [4.71, 5.01, 2.36], [2.03, 8.88, 1.52], [5.35, 1.1, 1.82], [4.79, 5.6, 11.09], [4.07, 8.13, 11.19], [10.07, 7.24, 6.86], [1.55, 7.76, 10.45], [0.87, 6.91, 4.99], [3.16, 2.25, 2.75], [8.08, 4.56, 10.03], [3.83, 4.27, 8.61]], "Pb": [[4.9, 5.62, 7.15], [9.23, 9.18, 9.93], [2.28, 3.41, 4.96], [4.92, 10.61, 9.72], [10.05, 8.53, 2.81], [8.35, 4.73, 7.71], [5.55, 9.94, 4.74]], "Si": [[5.25, 7.12, 10.66], [3.8, 5.19, 1.04], [4.61, 5.31, 3.96], [1.66, 9.0, 9.35], [9.44, 3.8, 10.41], [6.5, 0.46, 0.87], [10.6, 3.15, 1.89], [4.18, 0.96, 2.95], [2.27, 2.66, 1.43], [3.12, 2.83, 8.38], [8.64, 7.8, 6.47], [7.09, 8.67, 1.22], [2.24, 9.69, 2.91], [2.55, 7.79, 0.45], [2.42, 7.25, 4.85], [9.51, 0.25, 1.44], [0.22, 3.76, 8.22], [8.91, 4.38, 4.22]]}}, "density": {"method": "The volume that VASP's r²SCAN+rVV10 gave after the learned potential's quench.", "known_error": "It was 4% from the measured density (root mean square) in 45 oxide glasses and dense films.", "g_per_cm3": 4.61}, "thermal_conductivity": {"method": "Calculated by the harmonic theory of Allen and Feldman, in r²SCAN+rVV10 without spin, by our plane-wave PAW DFT code. That relaxed the cell's atoms again at its volume, to 0.003 eV/Å, and found its force constants by perturbation theory, at 500 eV and Γ. They were interpolated to 4×4×4 wavevectors, with the long-ranged forces of the Born charges. A mode's diffusivity sums its couplings to the others by the heat flux, and we gave that sum's delta function a Gaussian's standard deviation of 1.3 meV, which is four spacings of the lower half of the modes. The modes have Bose–Einstein statistics, and the structure is frozen at every temperature. Anharmonicity, the long free paths of sound waves, any electrons' heat and a film's interfaces are left out.", "known_error": "It usually reads low, and it failed its check on films. For about 55 bulk oxide glasses at room temperature, it gave a median 0.8 of the measured value, and 0.65 to 1.1 for eight in ten. About a quarter of those were measured as diffusivities, which we multiplied by our own heat capacities. For 19 oxide and nitride films the median was 0.8 too, but that range was 0.5 to 1.6, and it predicted the changes between one laboratory's films no better than assuming none. In–Zn and In–Ga–Zn oxides read 0.45 to 0.75, and no oxide of Hf or Zr could be checked. Other temperatures are nearly unchecked, and the cold values can be much lower still, as Si₃N₄'s was at 100 K.", "at_300_k_w_per_m_k": 0.658, "along_x_y_and_z_at_300_k_w_per_m_k": [0.697, 0.62, 0.657], "by_temperature_w_per_m_k": {"100 K": 0.334, "150 K": 0.46, "200 K": 0.548, "250 K": 0.611, "300 K": 0.658, "400 K": 0.721, "500 K": 0.76, "600 K": 0.785}}, "dielectric_response": {"method": "Perturbation theory in r²SCAN+rVV10 by our DFT code, on a shifted 2×2×2 mesh, with the ions' part from the harmonic modes at Γ. One soft mode can dominate that part in a cell.", "known_error": "These weren't themselves checked against measurements. In 356 oxide cells both constants were a median 2% above those of a method in VASP, whose static constant erred by about 25% against measured oxides. That one was 1.6 to 1.8 times too high for five of nine films with much La or Zr, and only 0.4 to 0.6 of the four highest measured constants, those of Nb₂O₅, SrTa₂O₆, LaLuO₃ and a bismuth borate.", "electronic_dielectric_constant": 3.07, "static_dielectric_constant": 10.9, "mean_born_charges_e": {"Al": 2.66, "Bi": 3.7, "O": -1.91, "Pb": 2.86, "Si": 3.35}}, "run_times": ["r²SCAN+rVV10 relaxation, perturbation theory with a field and Allen–Feldman sums in our DFT code (98 atoms): 600 s on 16 vCPUs (AMD EPYC)."]}